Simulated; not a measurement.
{"formula": "BaMg2P2", "space_group": "P-3m1", "property": "effective masses", "method": {"name": "r²SCAN+rVV10 without spin–orbit coupling or phonons, as the bare bands' conductivity masses, averaged over each edge's carriers at 300 K", "program": "The DFT code and BoltzTraP2 26.3.1", "known_error": "In our tests against HSE06 with spin–orbit coupling, r²SCAN's mean masses were 8% off for the electrons of 12 semiconductors and 13% off for the holes of nine, which were mostly too light."}, "notes": ["A carrier's mass is the harmonic mean over directions.", "The distance to the next band is the least at one k-point, among the states within 0.1 eV of the edge.", "Spin–orbit coupling splits a degenerate valence top, and can make the holes' density-of-states mass lighter.", "The remaining notes are on the crystal's structure and ground state.", "The gap in r²SCAN+rVV10 is typically 20 to 30% too narrow, by our tests."], "values": {"electron_mass_mₑ": 0.43, "electron_masses_by_direction_mₑ": {"in the ab plane": 0.31, "along c": 1.5}, "electron_density_of_states_mass_mₑ": 1.3, "effective_density_of_conduction_states_at_300_K_per_cm3": 3.7e+19, "conduction_bottom_at": "M", "distance_to_the_next_conduction_band_eV": 1.87, "hole_mass_mₑ": 0.7, "hole_masses_by_direction_mₑ": {"in the ab plane": 0.64, "along c": 0.86}, "hole_density_of_states_mass_mₑ": 1.7, "effective_density_of_valence_states_at_300_K_per_cm3": 5.6e+19, "valence_top_at": "Γ", "distance_to_the_next_valence_band_eV": 0.0}, "structure": {"cell": {"a": 4.355, "c": 7.578}, "sites": [["Ba", "1a", 0, 0, 0], ["Mg", "2d", "1/3", "2/3", 0.3771], ["P", "2d", "1/3", "2/3", 0.7231]], "relaxed_in": "r²SCAN+rVV10", "starting_structure": "a calculated one from the Materials Project"}, "ground_state": {"method": "r²SCAN+rVV10", "program": "dft", "energy_above_hull_meV_per_atom": 0, "magnetic_order": "none"}, "notes_on_the_results": {"notes": ["Two bands meet at the valence top."]}, "run_times": {"this_property": ["r²SCAN+rVV10 single point with band energies, 4 runs (5 atoms, 81 k-points): from 5 s (bands at 1 k-point) to 20 s (bands at 252 k-points) on 4 vCPUs, summing to 52 s.", "r²SCAN+rVV10 single point with band energies, 3 runs (5 atoms, 81 k-points): from 3 s (bands at 267 k-points) to 5 s (bands at 320 k-points) on 16 vCPUs, summing to 12 s.", "BoltzTraP2, band interpolation and Boltzmann transport (5 atoms, 5 bands, 784 irreducible k-points): 28 s on 4 vCPUs (AMD EPYC).", "Together these used 8.5 vCPU-minutes."]}}